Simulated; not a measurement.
{"what": "the F 1s, Al 2p, Ta 4f and O 1s XPS lines at a defect", "defect": "interstitial F", "place": "2.0 Å from the electrode's outer plane at interface 1", "stack": "amorphous Al₂O₃ between TaN(001) electrodes with 4.8 more O per nm²", "model": "The clean cell has 327 atoms and an area of 126 Å², with sides of 11.2 and 11.2 Å. It repeats the electrode and the oxide with no vacuum, so it's a shorted capacitor with two interfaces, whose outer planes of metal are 19.5 Å apart. The electrode is 5 atomic planes of stoichiometric rock-salt TaN(001). It has r²SCAN's lattice. The oxide has 6 O atoms beyond its formula for each interface. So thin a glass lies partly in layers along the electrodes. In r²SCAN this glass's bands lie about 0.4 eV higher in its middle than near its faces, which a charged defect feels. The learned potential PET-MAD melted the oxide and cooled it over 19 ps to its bulk's density, with springs that kept the electrode whole and the layers from mixing. r²SCAN took the lowest of 3 such stacks, tried 28 local disturbances on it (none of the last round lowered it by over 0.06 eV), and relaxed its atoms and period. It is one model, and a real interface has many structures. A barrier comes from a straight line through the oxide's inner potentials, extended towards the metal, though in a glass they can bend. ", "method": "XPS binding energies by ΔSCF in VASP 6.6.1, with plane waves to 420 eV and PAW potentials, in the meta-GGA r²SCAN, the meta-GGA LAK and the GGA PBEsol, each self-consistent. A binding energy is the total energy with one core electron taken from one atom, less the ground state's, with the atoms held. The valence electrons relax about the hole. The hole is spherical and has no spin, and the other core electrons are frozen, so there are no multiplets, spin–orbit splittings, satellites or widths. The structures were relaxed beforehand in our DFT code's r²SCAN. The runs have the one k-point (¼, ¼, 0), 0.2 eV of Gaussian smearing and no spin. The electron goes to the Fermi level, so the cell stays neutral. The hole's periodic images are removed by this study's own model of a Gaussian charge between grounded plates, with the oxide's calculated optical permittivity. The metal's electrons screen the hole, partly on its own atom, whose gain is counted in the bands within about 1 eV of the Fermi level. Holes are made only in the metal and within about 5.5 Å of it, since in so small a cell a further one and its images can pull the oxide's conduction band down to the Fermi level. The defect has the lowest form that a search found near its site, from starts that were built by rule or proposed by learned potentials. It's named as it was built, and its bonds show what it became. Only a few of the added and near atoms have a hole. Most near ones were picked for a bond to an added atom or for the largest change of their potential in our DFT code, so they aren't typical. The Fermi level sets its charge. Its own images are removed by that model too, with the static permittivity and a charge that is fitted to the far atoms' levels. The PAW files are Al_GW, F, N, O and Ta_sv_GW. Where mixing didn't settle, a run went on by direct minimisation, and any error from FEXCP is that first try's.", "known_errors": "Against measurements, this study's HSE06 values (r²SCAN's at metals) were off on average by 0.32 eV (28.4%) in 55 shifts of atoms at interfaces or defects (with the right sign in 50 of the 51 of 0.3 eV or more), 0.33 eV (12.1%) in 16 shifts between layers (with the right sign in 16 of the 16 of 0.3 eV or more) and 0.42 eV (42% of a typical shift of 1 eV) in 38 lines counted from another element's or from a metal's Fermi level. Our marks are 25% with nine right signs in ten for each of the first two groups, and 0.5 eV for the third. By those, the first misses. Without GeO₂'s values, whose miss led us to change Ge's PAW file, the first group was 0.29 eV (26.6%) off, and the first misses. 49 more measured values have no calculated one. A measured peak's assignment to a bonding is itself often inferred, and some were measured on another shell, as Ga's and Ge's 3d. Of the shifts in the first two groups, O's 12 were 0.50 eV (32.1%) off. As a test of the frozen core, HSE06's shifts between gas molecules were set against all-electron ΔSCF in PySCF: F 1s was, on average over 9 shifts, 0.05 eV (3%) off, mostly too large; Al 2p was, on average over 2 shifts, 0.15 eV (12%) off; Ta 4f was, in one shift, 0.02 eV (1%) too small; O 1s was, on average over 15 shifts, 0.02 eV (1%) off. The oxide's binding energies include this model's interface dipole, and are probably too high: against 18 measurements, such stacks' barriers for electrons in our DFT code's HSE06 were 0.8 eV off on average (25%) with oxidised interfaces and 1.3 eV (42%) with stoichiometric ones, mostly too low. In r²SCAN, in two stacks on Ru, a 4 × 4 mesh of k-points lowered the metal's line by 0.12 to 0.13 eV, which can be most of a metal atom's shift, and six of the oxide's by up to 0.06 eV (6% of a shift of 1 eV). In four stacks, twice the area moved eight of the oxide's lines by −0.07 to +0.12 eV. It raised most those whose hole draws part of an electron into the oxide, as happens where the barrier is low. ", "notes": ["In r²SCAN this glass's bands lie about 0.4 eV higher in its middle than near its faces, which a charged defect feels. "], "conventions": "A shift is positive where the binding energy is higher, and counts from a layer's mean line in the clean stack: Al 2p and O 1s from that of the amorphous Al₂O₃ and Ta 4f from that of the electrode. A mean line is that of the layer's regular inner atoms, with their mean initial state and the mean screening of up to three of them. In the oxide they are those 3 to 5.5 Å from the metal, which screens them more than it would a thick film, and so unevenly that this zero is uncertain by a few tenths of an eV. A shift's initial-state part is that of the core's Kohn–Sham level in the ground state, and its final-state part is the rest, which comes from how the hole is screened. Each binding energy is calculated as a difference from the same line in a gas, and put on an absolute scale by the measured F 1s at 694.23 eV in HF (as given in Huang, J. Chem. Theory Comput., 20, 7990, 2024), Al 2p at 79.33 eV in Al(C₅H₇O₂)₃ (as given in Schaaf, Lawrence Berkeley Laboratory preprint LBL-4176, 1975, on an old scale that is probably about 0.2 eV low) and O 1s at 539.9 eV in H₂O (as given in Huang, J. Chem. Theory Comput., 20, 7990, 2024). A shift uses no measured value. Bader charges are our DFT code's, in r²SCAN, without the hole. Atoms keep their numbers in the clean stack. A depth counts from the plane that divides two layers, which an interface's own atoms can lie on either side of. Added atoms follow the last. A change is an atom's binding energy with the defect, less its own in the clean stack. Places in Å count from the defect's centre, with z across the layers.", "mean_lines_of_the_clean_stack": [{"line": "Ta 4f", "layer": "electrode", "inner_atoms": 13, "of_which_a_hole_counts_in_the_mean": 1, "shift_eV": "the zero", "Ta 4f binding energy from the Fermi level, less that of gaseous TaF₅ from the vacuum, eV": {"r²SCAN": -11.74, "LAK": -11.65, "PBEsol": -11.28}, "standard_deviation_of_their_initial_state_shifts_in_PBEsol_eV": 0.23}, {"line": "Al 2p", "layer": "amorphous Al₂O₃", "inner_atoms": 25, "of_which_a_hole_counts_in_the_mean": 3, "shift_eV": "the zero", "Al 2p binding energy from the Fermi level, eV": {"r²SCAN": 75.4, "LAK": 75.5, "PBEsol": 75.38}, "standard_deviation_of_their_initial_state_shifts_in_PBEsol_eV": 0.35, "part of the line that is screening by the other layers, in the continuum model, eV": -0.56}, {"line": "O 1s", "layer": "amorphous Al₂O₃", "inner_atoms": 34, "of_which_a_hole_counts_in_the_mean": 3, "shift_eV": "the zero", "O 1s binding energy from the Fermi level, eV": {"r²SCAN": 532.05, "LAK": 532.11, "PBEsol": 532.1}, "standard_deviation_of_their_initial_state_shifts_in_PBEsol_eV": 0.5, "part of the line that is screening by the other layers, in the continuum model, eV": -0.49}], "the_same_atoms_in_the_clean_stack": [{"atom": "Al168", "place": "3.4 Å into the amorphous Al₂O₃ from the electrode's outer plane at interface 1", "bonds_angstrom": {"O317": 1.733, "O320": 1.771, "O237": 1.806, "O270": 1.828}, "bader_charge": 2.58, "Al 2p shift, eV": {"r²SCAN": 0.1, "LAK": 0.1, "PBEsol": 0.08}, "parts_of_PBEsol's_shift_eV": {"initial_state": 0.22, "final_state": -0.14}, "Al 2p binding energy from the Fermi level, eV": {"r²SCAN": 75.5, "LAK": 75.6, "PBEsol": 75.46}, "its_gain_of_electrons_with_the_hole_in_r²SCAN": 0.03}, {"atom": "Ta116", "place": "in the electrode's outer plane at interface 1", "bonds_angstrom": {"O317": 1.895, "N112": 2.166, "N82": 2.177, "N106": 2.222, "N111": 2.229, "N122": 2.29}, "bader_charge": 2.34, "Ta 4f shift, eV": {"r²SCAN": 0.43, "LAK": 0.46, "PBEsol": 0.32}, "parts_of_PBEsol's_shift_eV": {"initial_state": 0.27, "final_state": 0.05}, "Ta 4f binding energy from the Fermi level, less that of gaseous TaF₅ from the vacuum, eV": {"r²SCAN": -11.31, "LAK": -11.19, "PBEsol": -10.97}}, {"atom": "O320", "place": "4.3 Å into the amorphous Al₂O₃ from the electrode's outer plane at interface 1", "bonds_angstrom": {"Al286": 1.765, "Al168": 1.771, "Al142": 1.801}, "bond_angles_degrees": [101, 117, 137], "bader_charge": -1.73, "O 1s shift, eV": {"r²SCAN": 0.32, "LAK": 0.34, "PBEsol": 0.3}, "parts_of_PBEsol's_shift_eV": {"initial_state": 0.13, "final_state": 0.17}, "O 1s binding energy from the Fermi level, eV": {"r²SCAN": 532.37, "LAK": 532.45, "PBEsol": 532.4}, "its_gain_of_electrons_with_the_hole_in_r²SCAN": 0.0}], "with_the_defect": [{"place": "2.0 Å into the amorphous Al₂O₃ from the electrode's outer plane at interface 1", "new_bonds_angstrom": {"Ta116–F328": 2.18, "Ta123–O317": 2.04, "Al168–F328": 1.71, "Al241–O317": 1.82}, "broken_bonds_angstrom": {"Al168–O317": 2.84}, "atoms_with_a_hole": [{"atom": "F328", "which": "added", "place": "2.0 Å into the amorphous Al₂O₃ from the electrode's outer plane at interface 1", "bonds_angstrom": {"Al168": 1.708, "Ta116": 2.179}, "bond_angles_degrees": [141], "bader_charge": -0.87, "F 1s binding energy from the Fermi level, eV": {"r²SCAN": 686.31, "LAK": 686.49, "PBEsol": 686.23}, "its_gain_of_electrons_with_the_hole_in_r²SCAN": 0.0}, {"atom": "Al168", "which": "bonded to the added F", "place": "3.5 Å into the amorphous Al₂O₃ from the electrode's outer plane at interface 1", "bonds_angstrom": {"F328": 1.708, "O320": 1.745, "O237": 1.757, "O270": 1.793}, "bader_charge": 2.59, "Al 2p shift, eV": {"r²SCAN": 0.61, "LAK": 0.63, "PBEsol": 0.57}, "parts_of_PBEsol's_shift_eV": {"initial_state": 0.47, "final_state": 0.1}, "Al 2p binding energy from the Fermi level, eV": {"r²SCAN": 76.02, "LAK": 76.12, "PBEsol": 75.95}, "its_gain_of_electrons_with_the_hole_in_r²SCAN": 0.01, "change_eV": {"r²SCAN": 0.51, "LAK": 0.52, "PBEsol": 0.49}, "parts_of_PBEsol's_change_eV": {"initial_state": 0.24, "final_state": 0.25}}, {"atom": "Ta116", "which": "bonded to the added F", "place": "in the electrode's outer plane at interface 1", "bonds_angstrom": {"O317": 2.081, "N82": 2.129, "F328": 2.179, "N112": 2.229, "N106": 2.249, "N111": 2.261, "N122": 2.356}, "bader_charge": 2.24, "Ta 4f shift, eV": {"r²SCAN": 0.55, "LAK": 0.55, "PBEsol": 0.49}, "parts_of_PBEsol's_shift_eV": {"initial_state": 0.53, "final_state": -0.04}, "Ta 4f binding energy from the Fermi level, less that of gaseous TaF₅ from the vacuum, eV": {"r²SCAN": -11.19, "LAK": -11.1, "PBEsol": -10.8}, "change_eV": {"r²SCAN": 0.12, "LAK": 0.09, "PBEsol": 0.17}, "parts_of_PBEsol's_change_eV": {"initial_state": 0.27, "final_state": -0.1}}, {"atom": "O320", "which": "2.6 Å from the defect's centre", "place": "4.3 Å into the amorphous Al₂O₃ from the electrode's outer plane at interface 1", "bonds_angstrom": {"Al168": 1.745, "Al286": 1.78, "Al142": 1.799}, "bond_angles_degrees": [102, 123, 132], "bader_charge": -1.73, "O 1s shift, eV": {"r²SCAN": 0.65, "LAK": 0.69, "PBEsol": 0.6}, "parts_of_PBEsol's_shift_eV": {"initial_state": 0.36, "final_state": 0.24}, "O 1s binding energy from the Fermi level, eV": {"r²SCAN": 532.7, "LAK": 532.8, "PBEsol": 532.7}, "its_gain_of_electrons_with_the_hole_in_r²SCAN": 0.0, "change_eV": {"r²SCAN": 0.34, "LAK": 0.35, "PBEsol": 0.31}, "parts_of_PBEsol's_change_eV": {"initial_state": 0.22, "final_state": 0.09}}], "near_atoms_angstrom": {"F328": [0.0, 0.0, 0.0], "Al168": [0.23, -0.61, 1.58], "Ta116": [-0.86, -0.56, -1.92], "O317": [-1.46, -1.81, -0.37], "O308": [1.24, 2.12, 0.07], "N122": [1.42, -0.02, -2.12], "O320": [-1.04, 0.32, 2.33], "O270": [1.79, 0.07, 2.15], "O238": [1.79, -2.21, -0.05], "N106": [-1.28, 1.65, -1.97], "O237": [-0.04, -2.33, 1.81], "Al233": [2.45, 1.38, 1.07], "Ta126": [1.06, 2.25, -1.78], "O215": [-3.26, 0.77, 0.34], "Al142": [-2.78, 0.11, 1.94], "Ta129": [1.88, -2.11, -1.93], "N111": [-0.22, -2.71, -2.2]}, "PBEsol's initial-state changes of the near atoms' lines, with no hole, eV": {"Al168 2p": 0.24, "Ta116 4f": 0.27, "O317 1s": 0.2, "O308 1s": -0.18, "N122 1s": -0.09, "O320 1s": 0.22, "O270 1s": 0.12, "O238 1s": 0.07, "N106 1s": -0.03, "O237 1s": -0.11, "Al233 2p": 0.0, "Ta126 4f": -0.11, "O215 1s": 0.01, "Al142 2p": -0.07, "Ta129 4f": 0.11, "N111 1s": -0.17}}], "agreement_of_the_functionals_on_the_changes": {"margin": 0.1, "all methods": {"on_each_atom's_sign": {"agree": 2, "disagree": 0, "too_close_to_tell": 1}, "on_each_pair's_order": {"agree": 3, "disagree": 0}}, "LAK against r²SCAN": {"on_each_atom's_sign": {"agree": 2, "disagree": 0, "too_close_to_tell": 1}, "on_each_pair's_order": {"agree": 3, "disagree": 0}, "mean_difference": -0.00333, "mean_absolute_difference_as_percent_of_the_mean_size": 5.2, "mean_absolute_difference_in_changes_between_atoms_as_percent_of_their_mean_size": 10.3}, "PBEsol against r²SCAN": {"on_each_atom's_sign": {"agree": 3, "disagree": 0}, "on_each_pair's_order": {"agree": 3, "disagree": 0}, "mean_difference": 0.0, "mean_absolute_difference_as_percent_of_the_mean_size": 10.3, "mean_absolute_difference_in_changes_between_atoms_as_percent_of_their_mean_size": 20.5}}, "median minutes for one hole on 32 CPUs, with each functional starting from the last one's orbitals": {"PBEsol": 10.1, "r²SCAN": 6.1, "LAK": 5.6}, "run_times": ["single points of the ground state in VASP, in PBEsol, then r²SCAN, then LAK, 2 runs (327 to 328 atoms): 1,024 to 1,045 s each on 32 vCPUs (AMD EPYC, Intel Xeon).", "single points with a core hole in VASP, in PBEsol, then r²SCAN, then LAK, 14 runs (327 to 328 atoms): 842 to 3,772 s each on 32 vCPUs (AMD EPYC, Intel Xeon)."]}